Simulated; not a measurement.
{"fragment": "AlCl4", "formula": "AlCl4", "face": "η₂-CuAl(001)", "about": "Part of a network of reactions for the thermal atomic layer deposition of CuAl on itself. The slab was cut from the crystal at rev-vdW-DF2's lattice (a = 12.064, b = 4.085, c = 6.914 Å), and is 11.3 Å thick, with its lowest 70% of atoms held and Al and Cu outermost. That cell is monoclinic, with β = 124.9°. In rev-vdW-DF2 it had the lowest surface energy of 43 endings of 6 low-index faces that aren't polar, each in its smallest cell, at chemical potentials midway between those of the film's equilibria with its two neighbouring solids. In rev-vdW-DF2's tests of this slab with Cl, CO and an adatom, a finer k-mesh than the energies' moved an energy of adsorption by up to 0.02 eV (1.6%), a wider cell (where the site was the same) by 0.01 eV (1.1%), and more held layers by 0.05 eV (3.6%), where the percentages are of those energies' mean size. The film is taken to be this form of the crystal, though it may grow in another, or be amorphous.", "method": "Plane-wave PAW DFT. rev-vdW-DF2 made the structures and vibrations, from starts that learned potentials proposed, and r²SCAN+rVV10, optB88-vdW and RPBE are single points on those structures. optB88-vdW is close kin to rev-vdW-DF2, so their agreement shows little, and RPBE has no dispersion, so it binds large fragments too weakly. A star marks what is adsorbed. Each fragment is alone in its cell on a clean face, where a film that grows is crowded and rough. Energies are electronic, with no zero-point energy unless they say so. The slab is Al60Cu55, with its lowest 80 atoms held, in a cell of 1.23 nm² by 30 Å, with a dipole correction. Its k-mesh is 2×2 shifted for structures and 3×3 shifted for energies, which are extrapolated from a Gaussian smearing of 0.2 eV. Each energy had a search for lower electronic states. rev-vdW-DF2's also tested for a magnet, and the other methods have spin only where it found one. Free molecules and solids were relaxed in rev-vdW-DF2 too, in cells and meshes of their own, and each method has one cutoff for them and the slab. Atoms count as bonded within 1.22 times the sum of their covalent radii plus 0.1 Å, and hollows of different stacking aren't told apart. Wavenumbers are with the slab held still, so by the reduced mass the stretch of a bond to one of its atoms is too low, by up to about half where that atom is much the lighter.", "search": "The learned potential PET-MAD relaxed 112 starts, which were made by docking it at random sites. It then tried 96 changes to the lowest. Another learned potential relaxed 144 more starts. DFT relaxed 5 of the proposed structures.", "known_errors": ["Against 9 binding energies of H, O and small molecules on Ru, Rh and Ir, derived from measurements, the mean absolute error was 0.33 eV (29% of the mean size) in rev-vdW-DF2, 0.49 (43%) in r²SCAN+rVV10, 0.33 (29%) in optB88-vdW and 0.29 (25%) in RPBE. In rev-vdW-DF2, all of them were too strong. RPBE's error is mostly that of NH₃ and two alkanes, which it binds too weakly or not at all. In rev-vdW-DF2, 7 differences between them of over 0.2 eV (0.61 on average) were 25% off, and 100% had the right sign. So rev-vdW-DF2 missed our pass mark (0.2 eV and 25%, with differences under 50% off and 85% right in sign). Trends between faces are barely tested. No measured case had a halogen, a precursor or a large ligand, or was on Mo or a compound.", "In all 26 whole reactions that were checked against tabulated enthalpies (of metal halides, carbonyls and RuO₄), all four methods put the way from the gaseous precursor to the film too far uphill, by a mean 1.6 to 1.9 eV a molecule (47% to 57% of the mean size). Their spread doesn't show this error, and how it's shared among the steps is unknown.", "A random 75 early fragments were searched again, about three times as hard and from another seed. In rev-vdW-DF2 that found a state over 0.1 eV lower (3% of a mean formation energy) in 6 of them, by at most 0.8 eV. The larger ones among them had had about 50 to 65 starts on PET-MAD, where later ones have 112."], "first_starts_that_became_something_else_on_PET-MAD": {"AlCl3* + Cl*": 42}, "formation_energy_eV": {"reaction": "Al(solid) + 4 HCl(g) → AlCl4* + 2 H2(g)", "rev-vdW-DF2": -6.7, "r²SCAN+rVV10": -7.0, "optB88-vdW": -7.13, "RPBE": -5.23, "range": "1.90 eV, 29% of their mean size (0.43 eV without RPBE)", "signs": "agree"}, "in_rev-vdW-DF2": {"bonded": "Al to 4 Al and 1 Cu; Cl to 1 Al (×4)", "bonds_to_the_slab_Å": {"Al1–Cu(s)": [2.31], "Al1–Al(s)": [3.06, 3.06, 3.09, 3.09], "Cl2–Al(s)": [2.41], "Cl3–Al(s)": [2.4], "Cl4–Al(s)": [2.38], "Cl5–Al(s)": [2.38]}, "own_bonds_Å": {"Al1–Cl2": 2.39, "Al1–Cl3": 2.39, "Al1–Cl4": 2.41, "Al1–Cl5": 2.41}, "bader_charge_e": -1.26, "bader_charges_e": {"Al1": 2.13, "Cl2": -0.85, "Cl3": -0.85, "Cl4": -0.85, "Cl5": -0.85}, "work_function_eV": {"clean": 4.09, "with_it": 4.51}, "d_band_centre_of_the_bonded_atoms_when_clean_eV": -3.45, "largest_move_of_a_slab_atom_Å": 0.3, "poses_and_their_eV_above_it_on_the_structures_mesh": [["Al to 4 Al and 1 Cu; Cl to 1 Al (×4)", 0.0], ["Al to 2 Al and 1 Cu; Cl to 1 Al (×3)", 0.23], ["Cl to 1 Al (×3)", 0.32]], "structure_Å": "Al1 0.00 0.00 2.00; Cl2 -2.27 -0.60 2.47; Cl3 0.57 -2.28 2.46; Cl4 -0.56 2.29 2.51; Cl5 2.27 0.61 2.51; Al(s) -2.43 -0.22 0.10; Al(s) 0.98 -2.23 0.10; Cu(s) 0.01 0.02 -0.31; Al(s) -0.98 2.24 0.17; Al(s) 2.44 0.22 0.17"}, "doubts": ["Some of these results are doubtful; see the notes after them."], "notes_on_the_results": {"doubts": ["In DFT 2 of its 5 starts didn't stay whole, and the lowest of those became AlCl3* + Cl*, so this minimum may be a high and short-lived one, whose energy is no guide to how strongly the face binds it."]}, "run_times": ["a search for a fragment's poses with the learned potential PET-MAD (120 atoms): 1,224 s on 16 vCPUs (Intel Xeon).", "relaxations with a learned potential, and not DFT (120 atoms): 35 s on one shared H100.", "rev-vdW-DF2 relaxation of a slab, 6 runs (115 to 120 atoms): 78 to 164 s each on 16 vCPUs (AMD EPYC, Intel Xeon).", "rev-vdW-DF2 single point on a slab, with a search for lower electronic states, 3 runs (115 to 120 atoms): 36 to 521 s each on 16 vCPUs (AMD EPYC).", "r²SCAN+rVV10 single point on a slab, with a search for lower electronic states, 2 runs (115 to 120 atoms): 228 to 448 s each on 16 vCPUs (AMD EPYC, Intel Xeon).", "optB88-vdW single point on a slab, with a search for lower electronic states, 2 runs (115 to 120 atoms): 113 to 135 s each on 16 vCPUs (AMD EPYC, Intel Xeon).", "RPBE single point on a slab, with a search for lower electronic states, 2 runs (115 to 120 atoms): 45 to 85 s each on 16 vCPUs (AMD EPYC).", "rev-vdW-DF2 force constants of an adsorbate by finite differences in the DFT code (120 atoms): 768 s on 16 vCPUs (AMD EPYC)."]}